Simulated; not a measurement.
{"formula": "K3Cu2O4", "space_group": "Cmcm", "property": "lattice thermal conductivity", "of": {"temperature_K": 300}, "method": {"name": "the phonons' Boltzmann equation with three-phonon, four-phonon and isotope scattering but none by spins, and wave-like tunnelling between branches, on forces from r²SCAN", "program": "The DFT code, phono3py 4.13 and FourPhonon 1.3, with our own scripts for the force constants", "known_error": "In our test of r²SCAN near 300 K on 44 crystals that are bonded in three dimensions, it lay typically 13% above single crystals' measured values and 50% above polycrystals', and one in ten was off by a factor of 2. None of those was a metal or a magnet, or held hydrogen."}, "notes": ["The crystal is taken as perfectly ordered, and any mixing of its elements on one kind of site, as in a solid solution, would usually lower the conductivity, and greatly if their masses differ widely.", "The conductivity is a mean over directions, for the perfect lattice as it is at 0 K, whether or not that survives to this temperature.", "The force constants were fitted to the forces in 40 randomly displaced supercells, with Born charges found by perturbation theory with PBEsol+U, on the crystal as relaxed in that, with a U of 7 eV on Cu.", "The strongest bonds set the cubic forces' share, which says little of a loosely held atom.", "The carriers' medians are weighted by the heat that each mode carries, and that of the free path needn't be the product of the other two. These medians follow whichever modes still carry the heat, so more scattering can raise them.", "The carriers' speed along a direction is only its part that way, and the figures that name no direction are of the mean.", "Branches are counted from the lowest at each wavevector.", "The phonons' mesh has 350 wavevectors, and a listed mode's share of the heat is that of all its equivalent wavevectors together. The modes nearest Γ also stand for the longer waves that the mesh misses, so their shares, and those of the lowest frequencies, depend on the mesh.", "Tunnelling between branches is in the conductivity, and is left out of the shares of the heat and of the medians.", "An element's sites are numbered in the order in which the structure lists them.", "The heat capacity and the diffusivity too are the vibrations' alone.", "Wavevectors q are in the reciprocal axes of the conventional cell.", "The remaining notes are on the crystal's structure and ground state.", "r²SCAN can choose the wrong magnetic order, or give one to a crystal that really has none."], "caution": "Some of these results are doubtful; see the notes after them.", "structure": {"cell": {"a": 6.084, "b": 8.984, "c": 10.823}, "sites": [["K", "4c", 0, 0.304, 0.25], ["K", "8f", 0, 0.3474, 0.5678], ["Cu", "4a", 0, 0, 0], ["Cu", "4c", 0, 0.9361, 0.25], ["O", "16h", 0.2047, 0.0641, 0.6128]], "relaxed_in": "r²SCAN", "starting_structure": "a calculated one from the Materials Project"}, "values": {"conductivity_W_per_m_K": 2.5, "conductivity_by_axis_W_per_m_K": {"a": 2.4, "b": 1.6, "c": 3.6}, "isotopically_pure_conductivity_W_per_m_K": 2.5, "conductivity_in_100_nm_grains_W_per_m_K": 2.2, "conductivity_by_axis_within_one_100_nm_grain_W_per_m_K": {"a": 2.0, "b": 1.4, "c": 3.2}, "frequency_below_which_heat_is_carried_in_100_nm_grains_cm-1": {"50%": 68, "90%": 356}, "percent_of_heat_by_the_lowest_three_branches_in_100_nm_grains": 44, "lattice_thermal_diffusivity_mm2_per_s": 1.2, "isochoric_heat_capacity_MJ_per_m3_K": 2.12, "heat_carriers": {"median_free_path_nm": 8.3, "median_speed_km_per_s": 2.6, "median_lifetime_ps": 3.4, "percent_of_heat_capacity_that_carries_half_the_heat": 2.3}, "heat_carriers_along_the_best_direction": {"median_speed_km_per_s": 2.1, "median_lifetime_ps": 2.0, "percent_of_heat_capacity_that_carries_half_the_heat": 3.4}, "heat_carriers_along_the_worst_direction": {"median_speed_km_per_s": 2.1, "median_lifetime_ps": 4.4, "percent_of_heat_capacity_that_carries_half_the_heat": 0.53}, "frequency_below_which_heat_is_carried_cm-1": {"50%": 60, "90%": 287}, "percent_of_heat_by_frequency_cm-1": {"0 to 50": 40, "50 to 100": 29, "100 to 150": 8, "150 to 200": 6, "200 to 250": 5, "250 to 300": 2, "300 to 350": 1, "350 to 400": 3, "400 to 450": 2, "over 450": 5}, "percent_of_heat_by_branch": {"1": 17, "2": 18, "3": 12, "4": 17, "5": 3, "6": 2, "7 to 54": 31}, "modes_that_carry_the_most_heat": [{"branch": 4, "at": "q = (1/7, 0, 0)", "equivalent_wavevectors": 2, "frequency_cm-1": 42, "speed_km_per_s": 5.2, "lifetime_ps": 18, "percent_of_heat": 3.6}, {"branch": 3, "at": "q = (1/7, 0, 1/5)", "equivalent_wavevectors": 4, "frequency_cm-1": 36, "speed_km_per_s": 3.6, "lifetime_ps": 19, "percent_of_heat": 2.9}, {"branch": 4, "at": "q = (0, 0, 1/5)", "equivalent_wavevectors": 2, "frequency_cm-1": 36, "speed_km_per_s": 5.4, "lifetime_ps": 16, "percent_of_heat": 2.4}, {"branch": 2, "at": "q = (1/7, 1/5, 1/5)", "equivalent_wavevectors": 8, "frequency_cm-1": 38, "speed_km_per_s": 3.1, "lifetime_ps": 11, "percent_of_heat": 2.3}, {"branch": 4, "at": "q = (1/7, 1/5, 0)", "equivalent_wavevectors": 4, "frequency_cm-1": 47, "speed_km_per_s": 4.5, "lifetime_ps": 6.6, "percent_of_heat": 1.6}, {"branch": 4, "at": "q = (1/7, 1/5, 1/5)", "equivalent_wavevectors": 8, "frequency_cm-1": 53, "speed_km_per_s": 4.0, "lifetime_ps": 4.6, "percent_of_heat": 1.5}, {"branch": 3, "at": "q = (0, 1/5, 0)", "equivalent_wavevectors": 2, "frequency_cm-1": 32, "speed_km_per_s": 4.2, "lifetime_ps": 12, "percent_of_heat": 1.5}, {"branch": 1, "at": "q = (1/7, 1/5, 1/5)", "equivalent_wavevectors": 8, "frequency_cm-1": 31, "speed_km_per_s": 2.8, "lifetime_ps": 8.6, "percent_of_heat": 1.4}], "heat_capacity_weighted_anharmonic_linewidth_percent_of_frequency": 3.0, "cubic_forces_at_classical_thermal_displacements_percent_of_harmonic": 21, "four_phonon_percent_of_heat_carrying_phonons_scattering": 10, "tunnelling_percent_of_conductivity": 13}, "ground_state": {"method": "r²SCAN", "program": "dft", "energy_above_hull_meV_per_atom": 0, "magnetic_order": "antiferromagnetic"}, "notes_on_the_results": {"notes": ["The forces are those of the antiferromagnetic state that was calculated, at 0 K. Its spins then have less symmetry than the crystal, so the fit averages the force constants over their domains, and misses the harmonic forces by 1.4%. Heat that the spins carry is left out, and so is their scattering of phonons. That scattering would lower the lattice's part, above all where the spins are disordered. In our test at 300 K, MnF₂, MnO and MnTe, and NiO and Fe₂O₃ with a U, came out at 0.7 to 1.4 times their measured conductivities, but Cr₂O₃ at 3.4 times.", "The conductivity would be 10% higher without four-phonon scattering, and unchanged in the relaxation-time approximation.", "Our own correction for the longest sound waves, which phono3py's mesh samples poorly, gives 9% of the conductivity.", "The grains' walls are taken to scatter every phonon. The conductivity in grains includes 0.32 W/(m K) of tunnelling, which was calculated again with the walls' scattering added to the modes' widths. The values by axis within one grain include tunnelling.", "Tunnelling isn't calculated again for the mean values without four-phonon scattering and with one isotope of each element, but is held at 0.32 W/(m K).", "By the fitted force constants, the lowest optical mode at Γ is 18 cm⁻¹, moving the atoms mostly along b, with 37% of its kinetic energy on K (31% on K2), 33% on Cu (31% on Cu1) and 31% on O; and the lowest mode of the waves that double the cell, at q = (0, 0, 1/2), is 19 cm⁻¹, moving the atoms mostly along b, with 39% of its kinetic energy on K (28% on K2 and 11% on K1), 37% on Cu (24% on Cu1 and 13% on Cu2) and 24% on O. Under 40 cm⁻¹ the fit can be off by tens of cm⁻¹, and can hide a weak instability. A mode can be low because its atoms are heavy, so these shares needn't show which atom is held most loosely.", "In its harmonic spectrum, by frozen waves, a mode at Γ or on the zone's boundary is too soft, beside the calculation's noise, to be sure of its frequency or that it's real.", "The remaining notes are on the crystal's structure and ground state.", "Without a U, the gap in r²SCAN of a compound with moments on an open d shell can be several times too narrow."]}, "run_times": {"this_property": ["Drawing of randomly displaced supercells: 3 s on 4 vCPUs (AMD EPYC).", "r²SCAN single point, 44 runs (spin-polarised): from 56 s (108 atoms, 6 k-points) to 7.1 min (180 atoms, 2×2×2 k-mesh) on 16 vCPUs, summing to 1.8 h.", "PBEsol+U single point, 4 runs (36 atoms, spin-polarised): from 14 s (20 k-points) to 58 s (96 k-points) on 16 vCPUs (AMD EPYC), summing to 2.0 min.", "PBEsol+U search for the lowest filling of the orbitals (36 atoms, 6 k-points, spin-polarised, light settings): 39 s on 4 vCPUs (AMD EPYC).", "PBEsol+U relaxation (36 atoms, 45 k-points, spin-polarised, 5 steps): 54 s on 16 vCPUs (AMD EPYC).", "PBEsol+U single point with band energies, 2 runs (36 atoms, 72 k-points, spin-polarised): 69 s (bands at 56 k-points) and 75 s (bands at 102 k-points) on 16 vCPUs (AMD EPYC).", "PBEsol+U DFPT permittivity and Born charges with their ground state (36 atoms, 72 k-points, further k-points of its own for the field's response, spin-polarised): 5.5 min on 16 vCPUs (AMD EPYC).", "phono3py and FourPhonon, phonon Boltzmann transport with three-phonon scattering and randomly sampled four-phonon processes, after a fit of force constants to given forces (18 atoms, 350 three-phonon q-points): 2.8 min on 16 vCPUs (AMD EPYC).", "Together these used 32 vCPU-hours."]}}